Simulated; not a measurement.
{"formula": "Ge", "space_group": "Fd-3m", "property": "point defect", "of": {"defect": "interstitial H"}, "method": {"name": "HSE06 supercell at one k-point, with the atoms relaxed from where r²SCAN left them after a search in PBEsol, and corrected for its size, with r²SCAN's changes of energy in a larger supercell of 128 atoms", "program": "VASP 6.6.1, with our DFT code for the band gap and the permittivities, our DFT code for the step to the valence-band top, and pydefect 0.10.1 for the correction", "known_error": "Hydrogen's levels were 0.09 eV from measured ones on average in eight semiconductors; those tests had no larger supercell and no relaxation in the hybrid. This method failed a later check on impurities in Ge, which was that check's only host with a gap under 1 eV. It missed 9 of 19 measured levels, and we allowed at most a fifth. With each missed one put at a band edge, it was off by 31% of the gap on average, and a guess of mid-gap by 24%. That leaves out 11 more, which it hadn't settled or hadn't been run for. Any check of this hybrid's levels against measurement, here or in the notes, used r²SCAN's step from the supercell's highest filled level to the valence-band top. None was repeated with the hybrid's own step, which is used here. That step is calculated in our DFT code, and is taken to be the same in VASP."}, "notes": ["Only the nearest neighbours are listed, so longer bonds may be left out."], "caution": "Some of these results are doubtful; see the notes after them.", "structure": {"origin_choice": 2, "cell": {"a": 5.673}, "sites": [["Ge", "8a", 0.125, 0.125, 0.125]], "relaxed_in": "r²SCAN", "starting_structure": "a measured one from the Crystallography Open Database"}, "values": {"host_band_gap_eV": 0.77, "stable_charges": [1, -1], "transition_levels": [{"charges": "+1/-1", "above_valence_band_eV": 0.47, "below_conduction_band_eV": 0.3}]}, "ground_state": {"method": "r²SCAN", "program": "our DFT code", "energy_above_hull_meV_per_atom": 0, "magnetic_order": "none"}, "notes_on_the_results": {"notes": ["Charges from +1 to −1 were calculated, in a supercell of 54 atoms whose images lie 12.0 Å apart. There, at one mean-value k-point, away from Γ, VASP relaxed ten defect structures with PBEsol, and then, with r²SCAN, the best at each charge that the defect held. A relaxation stops, often at its first step in the second functional, once it is predicted to gain under 4 meV more in the first or 8 meV in the second, and that gain is counted. One that runs out of steps may have up to 50 meV left. The size correction (after Kumagai and Oba) uses a static permittivity of 17.5. Across a direct gap of only 0.37 eV that permittivity may be too large, and so the correction too small.", "VASP then relaxed the perfect cell and three of the defect's structures in HSE06, on the same lattice. The perfect cell's atoms hardly moved. The valence-band top is the perfect cell's highest level, moved by HSE06's own step from its k-point to the true top, and the gap of 0.8 eV is HSE06's by our DFT code. The step from the perfect cell's highest filled level to the valence-band top is 0.30 eV, by two HSE06 runs in our DFT code on r²SCAN's structures: the perfect supercell at its one k-point, and the crystal's own cell on a k-mesh. Having only one k-point shifts that level, usually downwards through the exact exchange, and counting the step from it cancels that error.", "With r²SCAN, VASP also relaxed the states that are stable or nearly so in a larger supercell, of 128 atoms whose images lie 16.0 Å apart, and corrected them likewise. That changed their energies by +0.03 eV at +1, +0.01 eV at 0 and 0.00 eV at −1. HSE06 wasn't run in that cell, and its energies at those charges are given the same changes.", "As the Fermi level rises through the gap, the defect's charge goes from +1 to −1. (+1/−1) lies 0.47 eV above the valence-band top and 0.30 eV below the conduction-band bottom. It takes more than one electron at once (negative U), and there the charge 0 lies 0.23 eV higher.", "Counting from the valence-band top, the study from r²SCAN's energies, in the same gap, has (+1/−1) at 0.40 eV.", "At a charge of +1, it has 2 Ge at 1.67 Å. At a charge of −1, it has 1 Ge at 1.69 Å.", "The defect's own relaxation in HSE06 gained 0.01 eV at +1, 0.00 eV at 0 and 0.01 eV at −1.", "From H₂ gas at 1000 K and 1 bar, whatever else that would form, H⁺ costs 1.85 eV with the Fermi level at the valence-band top.", "The following capture's numbers are only for information, and aren't settled, since one of its two states isn't counted as stable. At a charge of 0 the defect can capture an electron from the conduction-band bottom, which frees 0.53 eV. The atoms then move, and give 1.11 eV to phonons, which is more than that, so it gives off no light. Of that relaxation, 0.04 eV is the correction for the cell's size, mostly for the ions' polarisation beyond it. The motion and its forces are only those within the cell. By the forces that set off that motion, the phonons' mean energy is 5 meV, and so the Huang–Rhys factor is 204. The two states' parabolas cross 0.07 eV up, which is the classical barrier to capture without light. Any error in HSE06's gap passes into these energies. This capture is at the level (0/−1), 0.23 eV above the valence-band top and 0.53 eV below the conduction-band bottom. That isn't among the levels above, since the state at a charge of 0 misses being stable by 0.23 eV where it comes nearest. In that state, with one unpaired electron and 67% of the atoms' spin on two Ge, it has 2 Ge at 1.68 Å.", "The remaining notes are on the crystal's structure and ground state.", "In r²SCAN, a gap as narrow as this crystal's is often half the real one, or less."]}, "run_times": {"this_property": ["Our DFT code, r²SCAN single point (2 atoms, 6×6×6 k-mesh): 4 s on 4 vCPUs (Intel Xeon).", "Our DFT code, HSE06 single point with band energies (2 atoms, 7×7×7 k-mesh, bands at 3 k-points): 10 s on 16 vCPUs (AMD EPYC).", "Our DFT code, r²SCAN single point with band energies (2 atoms, 7×7×7 k-mesh, bands at 4 k-points): 5 s on 4 vCPUs (Intel Xeon).", "Our DFT code, r²SCAN DFPT Γ-point phonons, permittivity and Born charges with their ground state (2 atoms, 9×9×9 k-mesh, 9×9×9 k-mesh for the density and further k-points of its own for the field's response): 20 s on 4 vCPUs (Intel Xeon).", "pydefect, finite-size charge corrections, 16 runs: 2 to 3 s each on 4 vCPUs (AMD EPYC), summing to 39 s.", "Our DFT code, HSE06 single point of the perfect supercell for the step to the valence-band top (54 atoms, 1 k-point): 22 s on 16 vCPUs (Intel Xeon).", "Our DFT code, HSE06 single point with band edges for the step to the valence-band top (2 atoms, 576 k-points): 7 s on 16 vCPUs (Intel Xeon).", "Its runs, timed or not, include those on the perfect crystal, and the semilocal search for the defect's structures."]}}